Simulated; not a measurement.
{"formula": "La3Si2", "space_group": "P4/mbm", "property": "relaxed structure and ground state", "method": {"name": "HSEsol", "program": "dft", "in_general": "The crystal is relaxed with density functional theory in a plane-wave PAW code, using HSEsol, a hybrid of PBEsol with a quarter of exact exchange at short range, with spin. DFT starts from a learned potential's guess (PET-MAD or PET-OMat) where that lies near the starting structure, and from the starting structure too where the guess goes far. A few collinear magnetic orders are tried wherever a moment survives, and the relaxation keeps the starting symmetry unless such an order lowers it. All this is at 0 K, for perfectly ordered crystals, without zero-point energy, spin–orbit coupling, a Hubbard U or long-range dispersion forces. Here r²SCAN relaxes each crystal first and searches its magnetic orders. HSEsol then relaxes it again on a coarser k-mesh, and its energy is corrected to the usual mesh by the change that r²SCAN shows between the two. In HSE06, where we tested it, that leaves an error of about 2 meV per atom in an insulator, and up to 20 in a metal. Where both functionals give a crystal no moments and a gap of over 0.15 eV, and r²SCAN shows that the coarser mesh displaces its structure, that is corrected in the same way.", "caveats": ["HSEsol keeps HSE06's screening length, which HSE06's authors chose partly by its agreement with 13 solids' measured band gaps."]}, "notes": ["HSEsol began from r²SCAN's result, and ran on a coarser k-mesh. Its energy is corrected to the usual mesh by the change that r²SCAN shows between the two, which in a metal leaves it uncertain by 5 to 20 meV per atom."], "values": {"volume_Å3_per_atom": 27.41, "density_g_per_cm3": 5.73, "formation_energy_eV_per_atom": -0.725, "band_gap_eV": 0.0, "magnetic_order": "ferromagnetic", "net_spin_moment_μB_per_formula_unit": 0.58, "largest_atomic_spin_moment_μB": 0.1}, "structure": {"cell": {"a": 7.878, "c": 4.416}, "sites": [["La", "2a", 0, 0, 0], ["La", "4h", 0.1755, 0.6755, 0.5], ["Si", "4g", 0.3904, 0.8904, 0]], "relaxed_in": "HSEsol", "starting_structure": "a calculated one from the Materials Project", "before_relaxation": {"space_group": "P4/mbm", "cell": {"a": 7.956, "c": 4.459}, "sites": [["La", "2a", 0, 0, 0], ["La", "4h", 0.1759, 0.6759, 0.5], ["Si", "4g", 0.391, 0.891, 0]]}}, "notes_on_the_results": {"notes": ["Relaxed La₃Si₂: space group P4/mbm, 10 atoms in the primitive cell, 27.41 Å³ per atom, 5.73 g/cm³", "Neighbours: La1 has 4 Si at 3.19 Å and 8 La at 3.65 Å. La2 has 6 Si (4 at 3.19 and 2 at 3.26 Å) and 5 La (4 at 3.65 and 1 at 3.91 Å). Si has 1 Si at 2.44 Å and 8 La (6 at 3.19 and 2 at 3.26 Å).", "Formation energy: −0.725 eV per atom, from double hcp La (space group P6_3/mmc) and Si (space group Fd-3m).", "Magnetism: ferromagnetic, with a net moment of 0.58 μB per formula unit (μ₀M = 0.049 T). The moments within atomic spheres, whose radii are about 0.4 of each atom's shortest bond and so grow with it, are La1 0.10, La2 0.06 μB. This order is the lowest that a search in r²SCAN found from eight collinear starts. In r²SCAN itself, the state without moments lies 3.7 meV per La above parallel spins.", "r²SCAN had relaxed the crystal to 28.28 Å³ per atom.", "Band gap (HSEsol): none, so it is a metal."]}, "run_times": {"this_calculation": ["r²SCAN single point, 10 runs (10 atoms): from 6 s (54 k-points) to 49 s (128 k-points, spin-polarised, light settings) on 4 vCPUs, summing to 2.9 min.", "r²SCAN single point, 7 runs (spin-polarised): from 11 s (10 atoms, 350 k-points) to 29 s (10 atoms, 128 k-points, light settings) on 16 vCPUs, summing to 2.3 min.", "r²SCAN relaxation, 3 runs (10 atoms): from 9 s (160 k-points, 4 steps) to 19 s (160 k-points, spin-polarised, 5 steps) on 16 vCPUs, summing to 40 s.", "HSEsol single point, 2 runs (10 atoms, 54 k-points): 51 s and 6.5 min (spin-polarised) on 16 vCPUs (AMD EPYC).", "HSEsol relaxation, 2 runs (10 atoms, 54 k-points, 4 steps): 2.1 min and 9.1 min (spin-polarised) on 16 vCPUs (AMD EPYC).", "Together these used 5.9 vCPU-hours."]}}